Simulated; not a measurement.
{"formula": "YNi4As2", "space_group": "P4_2/mnm", "property": "dilute substitutional solute", "of": {"solute": "Si"}, "method": {"name": "r²SCAN supercell, relaxed in a fixed cell and corrected for its strain", "program": "dft", "known_error": "In pure non-magnetic metals, plain r²SCAN missed 22 measured heats of solution by 0.13 eV on average and up to 0.5, 32 changes of volume by 0.6 Å³ and up to 3.8, with transition metals' the worst, and 18 bindings with a vacancy by 0.07 eV and up to 0.2, and all three heats at saturation were 0.3 to 0.7 eV too high; no compound was checked."}, "notes": ["One atom of Si took the place of one of As or Ni or Y in a supercell of 56 atoms that repeats every 10.2 Å, and the atoms were relaxed in the fixed cell. Each of three unlike sites was calculated."], "caution": "Some of these results are doubtful; see the notes after them.", "values": {"replaces": "As", "heat_of_solution_from_its_element_eV": -1.04, "chemical_potential_of_the_replaced_atom_for_that_heat_from_its_element_eV": -0.96, "heat_of_solution_at_saturation_eV": 0.71, "change_of_volume_Å3_per_solute_atom": -2.2}, "structure": {"cell": {"a": 7.217, "c": 3.729}, "sites": [["Y", "2a", 0, 0, 0], ["Ni", "8i", 0.1539, 0.5872, 0], ["As", "4f", 0.2812, 0.2812, 0]], "relaxed_in": "r²SCAN", "starting_structure": "a calculated one from the Materials Project"}, "ground_state": {"method": "r²SCAN", "program": "dft", "energy_above_hull_meV_per_atom": 9, "magnetic_order": "none"}, "notes_on_the_results": {"notes": ["Its heat of solution on As is −1.04 eV, counted from Si (space group Fd-3m), so dissolving it gives off heat. That is for the growth of the host that favours the solute most, with a chemical potential, counted from the element at 0 K, of −0.96 eV for As, in equilibrium with elemental Ni, solid YAs from the Materials Project and solid Y₆Ni₂₀As₁₃ (structure by analogy). The heat would be 0.40 eV on Ni and 2.19 eV on Y, in the growth that favours each. At saturation the heat on As is 0.71 eV, with chemical potentials, counted from the elements at 0 K, of −1.75 eV for Si and −0.96 eV for As, in equilibrium with elemental Ni, solid YAs from the Materials Project, solid Y₆Ni₂₀As₁₃ (structure by analogy) and solid Ni₃Si from the Materials Project. That heat depends on how stable solid Y₆Ni₂₀As₁₃ really is, for which only a predicted structure was used. The higher the heat at saturation, the less dissolves.", "With the Si on As, relaxing moves the nearest atoms: 6 Ni by 0.06 Å inwards on average. The Si ends 0.03 Å off the site, and as nearest neighbours has 6 Ni at 2.32 Å. By the cell's stress and the host's bulk modulus, each atom of Si would shrink the crystal by 2.2 Å³, or 16% of a mean atom's volume. This state has no moments, and no run started with one on the solute.", "On Ni the Si would change the volume by +4.6 Å³, and has 6 Ni at 2.32 to 2.65 Å and 3 As at 2.53 to 2.69 Å. On Y it would change the volume by −1.7 Å³, ends 0.79 Å off the site, and has 1 As at 2.39 Å and 4 Ni at 2.56 Å.", "No site between the atoms was calculated. Each cell was relaxed again after the Si had been pushed 0.3 Å off its place, so that no symmetry could hold it. That lowered the cell's energy by 0.44 eV for the lone Si on Y, and the results above are for that form. A lower form may still have been missed. Zero-point motion and the entropy of vibrations are left out."]}, "run_times": {"this_property": ["Choice of a supercell: 2 s on 16 vCPUs (AMD EPYC).", "r²SCAN single point, 11 runs: from 10 s (14 atoms, 800 k-points) to 5.2 min (56 atoms, 200 k-points) on 16 vCPUs (AMD EPYC), summing to 20 min.", "r²SCAN relaxation in a fixed cell, 10 runs (56 atoms, 3×3×3 k-mesh): from 28 s (4 steps) to 2.2 min (7 steps) on 16 vCPUs (AMD EPYC), summing to 12 min.", "Together these used 8.5 vCPU-hours.", "Its runs, timed or not, include those on the perfect crystal, but not any shared ones behind its elements' energies and its competing phases."]}}